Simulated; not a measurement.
{"property": "XPS core-level shifts at a defect", "host": "monoclinic HfO₂", "formula": "HfO2", "space_group": "P2_1/c", "defect": "a vacancy of Hf next to an interstitial H", "symbol": "v_Hf–H_i(-3)", "charge": -3, "series": ["Core-level shifts of the host's atoms around an interstitial guest next to a vacancy of Hf in monoclinic HfO₂"], "method": "Every value is calculated by DFT, and not measured, in the plane-wave PAW program VASP 6.6.1. The cell has 144 sites, on a lattice from r²SCAN in our DFT code, with one mean-value k-point, a cutoff of 410 eV and the PAW files H, Hf_sv_GW and O. The start is the lowest state of this charge in an earlier search of many sites, shapes and spins, in r²SCAN and HSE06. Its relaxation is in the meta-GGA r²SCAN, as a closed shell. That state's bonds, charges and core levels are used to choose at most three atoms, within 5.5 Å of the defect. On that structure, r²SCAN, the screened hybrid HSE06 and the GGA PBEsol give each one's binding energy as the difference of two total energies (ΔSCF), without and with a whole core hole. Its electron leaves the cell, the valence electrons relax, and the atoms and the other core electrons are held. The hole has no spin, and there is no spin–orbit coupling. Such an energy holds a constant of the PAW file, so only its shift is given, from a reference in the same supercell. Our own code aligns each cell with the perfect one by its far atoms' core levels, and takes out the potential of a charged defect's images, as Kumagai and Oba's point charges (Phys. Rev. B 89, 195205) in the crystal's calculated static permittivity. Bader charges are from critic2, with the smooth valence density summed in the whole density's basins, so they can differ from all-electron ones. The warm-ups start from neutral atoms' density, which in a charged cell draws a harmless warning from VASP's mixer (BRMIX).", "definitions": "A positive shift is to a higher binding energy. It's that between two peaks of one sample, with one Fermi level, in the limit of few defects. A defect that moves the Fermi level also moves all the peaks together, which isn't counted. A charged defect's own potential is counted, with no screening by free carriers or by a nearby defect of the other sign. The initial-state part is from the Kohn–Sham core level in the ground state, and the screening part is the rest, which is negative where the electrons screen the hole better than at the reference. The final state is the one that an SCF with a closed shell reached, and there are no satellites, widths or intensities. Few atoms lie beside a dilute defect, so a shift doesn't show that its peak could be seen. A small v is a vacancy.", "lab_check": "This method missed its lab check, whose mark was a mean miss of 25%. On 36 shifts of a host's atom with one or two known bonds changed, r²SCAN's mean miss was 0.63 eV, or 56% of the measured shifts' mean size (59% in HSE06 and 52% in PBEsol). Of the 34 that were measured at 0.3 eV or more, it gave 33 the right sign and 1 almost no shift, but it gave the smaller shift of Si–H in silicon the wrong sign. All are lines of O, C, Si, Ge or As, so no metal's line was checked, and none was measured at a lone defect in a bulk crystal. They are of the same bond at a surface, at an interface or in a film, where its strain, screening and charge differ. Our shift was too large in 13 of the 14 where our defect was charged (mostly O–H), and too small in 15 of the 22 where it was neutral. On 6 shifts between two forms of a guest, mostly in heavily doped or implanted samples, r²SCAN's mean miss was 2.55 eV (89%), with every sign right. Most of that miss is from two shifts in SiO₂ between forms of opposite charge, which it made about 2.5 times too large.", "known_error": "In our tests in r²SCAN, a cell about twice as large moved 35 shifts at 16 charged defects by a mean 0.02 eV (1.5% of their mean size) and at most 0.08, and 12 shifts at 6 neutral ones by a mean 0.04 eV (6%) and at most 0.15, at a deep defect in silicon. A cutoff of 600 eV with harder PAW files for the light elements moved 20 shifts by a mean 0.01 eV (0.7%). Like atoms' core levels in the perfect cells differ by up to 0.04 eV, and mostly by under 0.01, so a shift of under 0.1 eV means little. Searching 61 defects again, with three times the random moves, found a lower state at 7 of their 183 stable charges (4%).", "notes": ["H has no core level.", "In our tests on a few gas molecules, this PAW file for Hf, with its frozen core, made Hf 4f shifts from the HfO₂ molecule's line about 0.3 eV (19%) larger than all-electron ΔSCF's in PySCF."], "lines": [{"line": "O 1s", "atom": "O2", "which": "an O that is bonded to H, and is on or near a site of its own, 1.0 Å from the nearest part of the defect", "neighbours_in_r²SCAN": "1 H at 0.99 Å and 2 Hf at 2.07 to 2.15 Å", "Bader_charge_in_r²SCAN_e": -1.34, "against": "the line of O on the same kind of site in the perfect crystal", "shift_eV": {"r²SCAN": 0.51, "HSE06": 0.49, "PBEsol": 0.41}, "shift_from_the_mean_line_of_all_its_sites_eV": {"r²SCAN": 0.27, "HSE06": 0.23, "PBEsol": 0.18}, "agreement_between_methods": "The three methods agree on the sign. They span 0.10 eV, or 21% of their mean size.", "parts_in_r²SCAN_eV": {"initial_state": -0.14, "screening": 0.65}, "alignment_and_images_included_in_r²SCAN_eV": -0.71, "reference_sites_in_r²SCAN": [{"share": 0.5, "neighbours": "4 Hf at 2.14 to 2.25 Å", "Bader_charge_e": -1.35, "shift_from_the_mean_eV": 0.24}, {"is_this_atom's": true, "share": 0.5, "neighbours": "3 Hf at 2.04 to 2.14 Å", "Bader_charge_e": -1.29, "shift_from_the_mean_eV": -0.24}]}, {"line": "O 1s", "atom": "O7", "which": "of the O at and around the defect, the one with the largest initial-state shift, which is on or near a site of its own, 2.4 Å from the nearest part of the defect", "neighbours_in_r²SCAN": "3 Hf at 2.03 to 2.15 Å", "Bader_charge_in_r²SCAN_e": -1.3, "against": "the line of O on the same kind of site in the perfect crystal", "shift_eV": {"r²SCAN": -1.37, "HSE06": -1.43, "PBEsol": -1.33}, "shift_from_the_mean_line_of_all_its_sites_eV": {"r²SCAN": -1.13, "HSE06": -1.17, "PBEsol": -1.09}, "agreement_between_methods": "The three methods agree on the sign. They span 0.10 eV, or 7% of their mean size.", "parts_in_r²SCAN_eV": {"initial_state": -1.36, "screening": -0.01}, "alignment_and_images_included_in_r²SCAN_eV": -0.7, "reference_sites_in_r²SCAN": [{"is_this_atom's": true, "share": 0.5, "neighbours": "4 Hf at 2.14 to 2.25 Å", "Bader_charge_e": -1.35, "shift_from_the_mean_eV": 0.24}, {"share": 0.5, "neighbours": "3 Hf at 2.04 to 2.14 Å", "Bader_charge_e": -1.29, "shift_from_the_mean_eV": -0.24}]}, {"line": "Hf 4f", "atom": "Hf12", "which": "of the Hf at and around the defect, the one with the largest initial-state shift, which is on or near a site of its own, 2.9 Å from the nearest part of the defect", "neighbours_in_r²SCAN": "7 O at 1.94 to 2.38 Å", "Bader_charge_in_r²SCAN_e": 2.61, "against": "the line of Hf in the perfect crystal", "shift_eV": {"r²SCAN": -0.96, "HSE06": -0.99, "PBEsol": -0.93}, "agreement_between_methods": "The three methods agree on the sign. They span 0.06 eV, or 6% of their mean size.", "parts_in_r²SCAN_eV": {"initial_state": -0.96, "screening": 0.0}, "alignment_and_images_included_in_r²SCAN_eV": -0.69, "reference_sites_in_r²SCAN": [{"neighbours": "7 O at 2.04 to 2.25 Å", "Bader_charge_e": 2.65}]}], "structure_in_r²SCAN": {"shape": "One H lies between the sites, with 1 O at 0.99 Å. A 7-fold site of Hf is empty, 1.33 Å from the H.", "largest_force_eV_per_Å": 0.02, "triplet_above_the_closed_shell_at_this_structure_and_k_point_eV": 4.65, "nearest_and_most_shifted_atoms": {"columns": "atom, x, y and z (Å from the defect's middle), Bader charge (e), and initial-state shift (eV; Hf 4f and O 1s) from its own site in the perfect crystal, or for one of the defect's own atoms from its reference", "rows": ["H1 0.567 -0.288 -0.185 +0.69 –", "O2 0.646 -1.211 -0.527 -1.34 -0.14", "O3 1.312 1.274 0.405 -1.24 -1.26", "O4 0.184 -0.406 2.270 -1.23 -1.30", "O5 -1.298 1.867 -1.374 -1.28 -1.31", "O6 -1.785 1.973 1.444 -1.27 -1.17", "O7 -2.335 -0.951 1.314 -1.30 -1.36", "O8 -1.811 -0.868 -1.591 -1.30 -1.18", "Hf9 2.366 -2.330 -0.246 +2.63 -0.44", "Hf10 -0.175 -1.826 -2.414 +2.65 -0.52", "O11 2.999 -0.862 1.161 -1.36 -0.47", "Hf12 1.776 0.702 2.283 +2.61 -0.96", "O13 1.051 -0.364 -3.152 -1.30 -0.48", "O14 3.419 -0.757 -1.456 -1.36 -0.44", "Hf15 -2.720 -2.211 -0.230 +2.65 -0.71", "Hf16 -2.736 2.820 -0.249 +2.64 -0.72", "Hf17 -1.024 -1.835 2.775 +2.61 -0.92"]}, "primitive_cell_Å": ["5.1136 0.0000 -0.0068", "0.0000 5.1816 0.0000", "-0.8647 0.0000 5.2237"], "supercell_matrix": [[-1, 2, -1], [1, 2, 1], [2, -1, -1]], "nearest_image_Å": 12.4}, "run_times": ["r²SCAN relaxation in VASP, with core levels and a triplet's single point (144 atoms): 1,104 s on 16 vCPUs (AMD EPYC).", "r²SCAN relaxation of the perfect cell in VASP, with core levels and Bader charges (144 atoms): 341 s on 16 vCPUs (AMD EPYC).", "r²SCAN single point in VASP, and its Bader charges in critic2, 2 runs (144 atoms): 274 to 335 s each on 16 vCPUs (AMD EPYC).", "r²SCAN single points without a core hole and with each, in VASP, from a semilocal warm-up, 3 runs (144 atoms): 580 to 891 s each on 16 vCPUs (AMD EPYC).", "HSE06 single point without a core hole, in VASP, from a semilocal warm-up, 2 runs (144 atoms): 1,096 to 1,617 s each on 16 vCPUs (AMD EPYC, Intel Xeon).", "HSE06 single point with a core hole, in VASP, from a semilocal warm-up, 6 runs (144 atoms): 1,254 to 2,008 s each on 16 vCPUs (AMD EPYC, Intel Xeon).", "PBEsol single points without a core hole and with each, in VASP, from a semilocal warm-up, 3 runs (144 atoms): 370 to 670 s each on 16 vCPUs (AMD EPYC).", "PBEsol single point without a core hole, in VASP, from a semilocal warm-up (144 atoms): 222 s on 16 vCPUs (AMD EPYC)."]}